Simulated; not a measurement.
{"formula": "C8H12FeN2O4S", "space_group": "Pmc2_1", "property": "magnetic ordering temperature, exchange couplings and magnons", "method": {"name": "r²SCAN+rVV10 fit to collinear orders' energies, with a classical Monte Carlo", "program": "The DFT code and UppASD 6.0.2", "known_error": "On insulators in our tests, it came within a quarter of the measured ordering temperature for 8 of 17, and was mostly too high."}, "notes": ["The couplings are from the energies of collinear orders, with the relaxed crystal held. 11 runs were made, in cells of up to 112 atoms. The k-meshes have 12 to 27 points.", "The magnons are from linear spin-wave theory without anisotropy.", "The Curie–Weiss temperature is much rougher than an ordering temperature, and can have the wrong sign where couplings compete.", "A coupling's neighbours are the number of such pairs that an atom of its first site has, on average.", "With the same couplings, quantum spins S would have mean-field and Curie–Weiss temperatures (S + 1)/S times as large as these classical ones.", "For Cr, Mn, Fe and Ni, r²SCAN's couplings are about 1.2 to 2.2 times too strong (judging by Alaei et al., arXiv:2504.15764). Classical spins order too low, which partly hides that in the temperature.", "The remaining notes are on the crystal's structure and ground state.", "Without a U, the gap in r²SCAN+rVV10 of a compound with moments on an open d shell can be several times too narrow.", "r²SCAN+rVV10 can choose the wrong magnetic order, or give one to a crystal that really has none."], "caution": "Some of these results are doubtful; see the notes after them.", "structure": {"cell": {"a": 10.848, "b": 4.837, "c": 9.603}, "sites": [["N", "4c", 0.3438, 0.0664, 0], ["H", "2a", 0, 0.1346, 0.3644], ["H", "2a", 0, 0.6078, 0.2161], ["H", "4c", 0.1977, 0.4216, 0.1311], ["H", "4c", 0.2158, 0.2166, 0.422], ["H", "4c", 0.2382, 0.0793, 0.8206], ["H", "4c", 0.3376, -0.025, 0.6037], ["H", "4c", 0.364, 0.2717, -0.0058], ["Fe", "2b", 0.5, 0.1516, 0.4154], ["C", "2a", 0, 0.0313, 0.9408], ["C", "2a", 0, 0.4457, 0.1379], ["C", "4c", 0.1122, 0.1329, 0.989], ["C", "4c", 0.1118, 0.3421, 0.089], ["C", "4c", 0.2276, 0.0076, 0.9281], ["O", "2b", 0.5, 0.1064, 0.7474], ["O", "2b", 0.5, 0.4506, 0.5696], ["O", "4c", 0.3897, 0.4596, 0.286], ["S", "2b", 0.5, 0.4102, 0.7236]], "relaxed_in": "r²SCAN+rVV10", "starting_structure": "a measured one from the Crystallography Open Database"}, "values": {"neel_temperature_K": 5.4, "mean_field_temperature_K": 9.5, "curie_weiss_temperature_K": -6.8, "model_keeps_the_order": true, "magnon_bandwidth_meV": 1.4, "fastest_magnon_speed_km_per_s": 0.68, "slowest_magnon_speed_km_per_s": 0.24, "mean_spins_with_what_they_induce_μB": {"Fe": 4.0}, "chief_couplings": [{"pair": "Fe–Fe", "distance_Å": 4.84, "neighbours": 2, "spins": "opposed", "J_meV": -0.69}, {"pair": "Fe–Fe", "distance_Å": 5.02, "neighbours": 2, "spins": "parallel", "J_meV": 0.18}, {"pair": "Fe–Fe", "distance_Å": 5.87, "neighbours": 2, "spins": "opposed", "J_meV": -0.34}, {"pair": "Fe–Fe", "distance_Å": 10.85, "neighbours": 2, "spins": "opposed", "J_meV": -0.02}]}, "ground_state": {"method": "r²SCAN+rVV10", "program": "dft", "energy_above_hull_meV_per_atom": 163, "magnetic_order": "antiferromagnetic"}, "notes_on_the_results": {"notes": ["They are fitted to E = −Σ J e·e over pairs of unit vectors, so a positive J favours parallel spins. There are 4 couplings, out to 10.8 Å, which take in those of longer bonds. The fit has no separate term for one bond within that reach. The fit misses the energies by 0.00 meV per spin, where those energies span 2.1 meV per spin.", "All of one atom's couplings add up to: Fe +2.47 meV. In such a sum each counts as positive where it favours this order. In the model, parallel spins lie 2.1 meV per spin above this order, with the structure held.", "In the model this order is stable against every small turn, so no spiral, canting or other order lies lower.", "In one direction its order has next to no stiffness, since its layers or chains are hardly coupled or since couplings cancel, and a lone layer or chain of such spins never quite orders. So the Monte Carlo's figure is only an estimate: the temperature at which the order spreads across the finite sample that was simulated, or across one of its layers. Whether and where the real crystal orders would depend on its anisotropy and on quantum fluctuations, which are left out."]}, "run_times": {"this_property": ["r²SCAN+rVV10 single point, 11 runs (spin-polarised): from 34 s (56 atoms, 24 k-points) to 70 s (112 atoms, 3×3×3 k-mesh) on 16 vCPUs (AMD EPYC), summing to 8.5 min.", "UppASD, classical Heisenberg Monte Carlo temperature scan with the model's ground state and spin waves (4 spins and 16 couplings per cell, supercells of some thousands of spins): 16 s on 16 vCPUs (Intel Xeon).", "Together these used 2.3 vCPU-hours."]}}